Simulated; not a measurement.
{"formula": "Y2CoZn", "space_group": "P2_1/m", "property": "electric field gradients and quadrupole couplings", "method": {"name": "r²SCAN", "program": "dft", "known_error": "In our tests on 74 crystals, none a known magnet or with a U, 83 quadrupole couplings lay typically 10% from the measured ones, but small ones can be far off, and in four salts with nearly degenerate d orbitals Fe's Mössbauer splittings were mostly 1.6 to 3 times too large."}, "notes": ["The gradients are for atoms at rest. Vzz is the tensor's principal value of largest size. A coupling is the size of eQVzz/h, for the isotope's tabulated quadrupole moment Q (Stone, IAEA, INDC(NDS)-0833, 2021). A site's number counts its element's sites in the structure's order.", "The gradients are those of the magnetic state, whose order, uneven filling of the orbitals or slight distortion can give a site a gradient or an asymmetry that the structure's symmetry forbids. Where it makes a site's atoms differ, the largest is given. An NQR line leaves out the hyperfine field of that order, which would split it.", "The remaining notes are on the crystal's structure and ground state.", "r²SCAN puts the magnetic metals Cr, Fe and Co too low in energy beside many of their compounds, so one that has been made can seem unstable, most of all where that element is among its competing phases.", "r²SCAN can give a metal moments that are too large, or that the real one lacks, and can choose the wrong order."], "caution": "Some of these results are doubtful; see the notes after them.", "structure": {"cell": {"a": 5.833, "b": 4.079, "c": 7.892, "beta": 110.7}, "sites": [["Y", "2e", 0.2111, 0.25, 0.4387], ["Y", "2e", 0.2213, 0.25, 0.9178], ["Co", "2e", 0.6274, 0.25, 0.2812], ["Zn", "2e", 0.6412, 0.25, 0.7834]], "relaxed_in": "r²SCAN", "starting_structure": "a calculated one from the Alexandria database"}, "values": {"sites": {"Y1": {"Vzz_1e21_V_per_m2": 1.52, "asymmetry": 0.53}, "Y2": {"Vzz_1e21_V_per_m2": -1.91, "asymmetry": 0.26}, "Co": {"Vzz_1e21_V_per_m2": -3.25, "asymmetry": 0.83, "Vzz_axis": "at 54° to its shortest bond (to Zn)", "isotope": "59Co", "quadrupole_coupling_size_MHz": 33.0, "highest_NQR_line_MHz": 6.55}, "Zn": {"Vzz_1e21_V_per_m2": 4.9, "asymmetry": 0.1, "isotope": "67Zn", "quadrupole_coupling_size_MHz": 14.5, "highest_NQR_line_MHz": 4.33}}}, "ground_state": {"method": "r²SCAN", "program": "dft", "energy_above_hull_meV_per_atom": 82, "magnetic_order": "antiferromagnetic"}, "notes_on_the_results": {"notes": ["By Löwdin's projections, Co's d orbitals hold 7.95 electrons, and dxy + dx²−y² − (dxz + dyz)/2 − dz² is −0.04, with z along the axis of Vzz. These counts move charge from anions to cations, so they compare only between sites with like neighbours, and to about 0.03 electron. A positive imbalance makes Vzz more positive, but uneven p orbitals, which aren't counted, often outweigh it.", "At Y1, Y2 and Zn, a coarser mesh of k-points may change the gradient by up to a quarter, or by 0.04 × 10²¹ V/m² where it is small.", "Where the asymmetry is near 1, Vzz's sign and axis say little.", "The remaining notes are on the crystal's structure and ground state.", "Another structure of this formula, one built by analogy in space group Fm-3m, lies 58 meV per atom below the crystal."]}, "run_times": {"this_property": ["r²SCAN single point with electric field gradients, 2 runs (8 atoms, spin-polarised): 2.9 min (2,160 k-points) and 5.0 min (1,056 k-points) on 16 vCPUs.", "r²SCAN single point (8 atoms, 528 k-points, spin-polarised): 2.6 min on 16 vCPUs (Intel Xeon).", "Together these used 2.8 vCPU-hours."]}}